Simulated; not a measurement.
{"formula": "Sb2Se3", "space_group": "Pnma", "property": "Bader charges", "method": {"name": "r²SCAN+rVV10, with Bader's analysis of the density", "program": "our DFT code", "known_error": "In our tests on over 100 crystals, our DFT code's and VASP's mean charges of an element differed by 0.01 e in the median, and by about 0.3 e at most, in perchlorates, where our DFT code's match a calculation with all the electrons."}, "notes": ["A Bader charge is not an oxidation state: in a salt it's usually smaller, and in an alloy it also counts how the atoms share the space.", "Our own script averages the atoms' charges, and gives any maximum of the density on a bond between two like atoms of a non-metal or metalloid to those atoms.", "The values leave out spin–orbit coupling.", "The remaining notes are on the crystal's structure and ground state.", "A crystal with this formula and space group has been made, but this one began from another, predicted structure, and needn't have the same arrangement of atoms.", "Without spin–orbit coupling, a narrow gap in r²SCAN+rVV10 of a compound of Sb, Te, Hg or Tl can be too wide as well as too narrow."], "caution": "The crystal's structure or ground state is in some doubt; see the notes after the results.", "values": {"mean_charges_e": {"Sb": 0.94, "Se": -0.63}, "mean_basin_volumes_Å3": {"Sb": 26.5, "Se": 32.1}}, "structure": {"cell": {"a": 12.557, "b": 3.818, "c": 12.446}, "sites": [["Sb", "4c", 0.034, 0.25, 0.2383], ["Sb", "4c", 0.2453, 0.25, 0.442], ["Se", "4c", -0.015, 0.25, 0.6163], ["Se", "4c", 0.1109, 0.25, 0.961], ["Se", "4c", 0.2404, 0.25, 0.2336]], "relaxed_in": "r²SCAN+rVV10", "starting_structure": "a calculated one from the Materials Project"}, "ground_state": {"method": "r²SCAN+rVV10", "program": "our DFT code", "energy_above_hull_meV_per_atom": 67, "magnetic_order": "none"}, "notes_on_the_results": {"notes": ["The remaining notes are on the crystal's structure and ground state.", "The crystal's relaxation moved far from the starting structure.", "The crystal lies 67 meV per atom above another structure of this formula, a measured one (COD 1537807) in space group Pnma too but with its atoms arranged differently."]}, "run_times": {"this_property": ["Our DFT code, r²SCAN+rVV10 single point with Bader charges (20 atoms, 90 k-points): 25 s on 16 vCPUs (AMD EPYC)."]}}